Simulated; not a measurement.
{"series": "Loss of iPr from M(iPr)2 as a radical, in the gas", "what_changes": "the central atom, M", "about": "These values are gathered from the members' own records, and the series may have further members that aren't given here. A pair of members is compared in the methods that have both. The methods disagree on it if two put it in opposite orders, each by more than any stated margin, and it's otherwise too close to tell if one is within that margin. Signs are counted likewise. A percentage is null where the mean size is within the margin. Agreement between methods doesn't show that they're right.", "quantities": [{"quantity": "the reaction's enthalpy at 298 K, in kJ/mol", "methods_and_checks": ["Single points, in Gaussian bases, on PBE0-D3(BJ) structures, with shared vibrational and spin–orbit terms. CCSD(T) is in a triple-zeta basis, with MP2's correction to quadruple zeta. A member may never have been made. The check that follows covers only the members that are marked as within it. On 36 measured main-group bond enthalpies (nearly all to H, halogens or alkyls, and none of them to Ga or In), ωB97M-V is off by a mean of 10 kJ/mol (3.1%), and passes the marks that were set beforehand."], "members": [{"member": "Mg(iPr)2", "ωB97M-V": 207.2, "PBE0-D3(BJ)": 182.5, "r²SCAN-D4": 170.2, "ωB97M(2)": 206.6, "CCSD(T)": 210.7}, {"member": "Zn(iPr)2", "note": "Bonds like this one missed the check: ωB97M-V puts the first bonds of ZnEt2, CdMe2 and HgMe2 15 to 26% over their measured values, and CCSD(T) is high too.", "ωB97M-V": 248.1, "PBE0-D3(BJ)": 231.0, "r²SCAN-D4": 221.0, "ωB97M(2)": 259.0, "CCSD(T)": 268.3}, {"member": "Se(iPr)2", "note": "It's within the check.", "ωB97M-V": 258.9, "PBE0-D3(BJ)": 253.9, "r²SCAN-D4": 239.9, "ωB97M(2)": 272.5, "CCSD(T)": 269.3}, {"member": "Te(iPr)2", "note": "It's within the check.", "ωB97M-V": 202.5, "PBE0-D3(BJ)": 198.7, "r²SCAN-D4": 182.7, "ωB97M(2)": 216.0, "CCSD(T)": 214.3}], "agreement": {"margin": 4.0, "all methods": {"on_each_member's_sign": {"agree": 4, "disagree": 0}, "on_each_pair's_order": {"agree": 4, "disagree": 1, "too_close_to_tell": 1}}, "PBE0-D3(BJ) against ωB97M-V": {"on_each_member's_sign": {"agree": 4, "disagree": 0}, "on_each_pair's_order": {"agree": 5, "disagree": 1}, "mean_difference": -12.6, "mean_absolute_difference_as_percent_of_the_mean_size": 5.5, "mean_absolute_difference_in_changes_between_members_as_percent_of_their_mean_size": 35.6}, "r²SCAN-D4 against ωB97M-V": {"on_each_member's_sign": {"agree": 4, "disagree": 0}, "on_each_pair's_order": {"agree": 5, "disagree": 1}, "mean_difference": -25.7, "mean_absolute_difference_as_percent_of_the_mean_size": 11.2, "mean_absolute_difference_in_changes_between_members_as_percent_of_their_mean_size": 29.2}, "ωB97M(2) against ωB97M-V": {"on_each_member's_sign": {"agree": 4, "disagree": 0}, "on_each_pair's_order": {"agree": 5, "disagree": 1}, "mean_difference": 9.35, "mean_absolute_difference_as_percent_of_the_mean_size": 4.2, "mean_absolute_difference_in_changes_between_members_as_percent_of_their_mean_size": 21.5}, "CCSD(T) against ωB97M-V": {"on_each_member's_sign": {"agree": 4, "disagree": 0}, "on_each_pair's_order": {"agree": 4, "disagree": 0, "too_close_to_tell": 2}, "mean_difference": 11.5, "mean_absolute_difference_as_percent_of_the_mean_size": 5.0, "mean_absolute_difference_in_changes_between_members_as_percent_of_their_mean_size": 24.5}}}, {"quantity": "the length of the bond that breaks, in Å", "methods_and_checks": ["Relaxed in PBE0-D3(BJ), in the DFT code. On 33 measured gas-phase bond lengths, PBE0-D3(BJ) is off by a mean of 0.009 Å (0.5%), and passes the marks that were set beforehand."], "members": [{"member": "Mg(iPr)2", "PBE0-D3(BJ)": 2.119}, {"member": "Zn(iPr)2", "PBE0-D3(BJ)": 1.955}, {"member": "Se(iPr)2", "PBE0-D3(BJ)": 1.965}, {"member": "Te(iPr)2", "PBE0-D3(BJ)": 2.166}]}]}